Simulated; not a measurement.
{"formula": "Cr3Co3B4", "space_group": "Amm2", "property": "magnetic ground state among collinear orders", "method": {"name": "r²SCAN", "program": "dft", "known_error": "On metals of V to Ni other than oxides and halides in our tests, it told rightly whether a magnet has a net moment or is an antiferromagnet in 82 of 96, made strong magnets' net moments 14% too large on average, and gave moments to 13 of 22 that have no magnetic order. Its competing phases and elements may have used any of our builds. Put on one zero, their energies agreed within 0.13 meV per atom in nine of ten, but about one magnetic run in fifty ended in another state."}, "notes": ["The moments are spins alone, and a site's is that within a sphere whose radius is about 0.4 of its atom's shortest bond.", "A label such as Cr1 counts that element's sites, in the structure's order.", "The polarisation is averaged over about 0.1 eV.", "Moments that are too large can reverse the polarisation's sign, as they do in iron.", "r²SCAN puts the magnetic metals Cr, Fe and Co too low in energy beside many of their compounds, so one that has been made can seem unstable, most of all where that element is among its competing phases.", "In our tests r²SCAN made most magnetic metals' net moments too large, a few by over half. A weak moment can be several times too large, and even a large one may not be real."], "caution": "Some of these results are doubtful; see the notes after them.", "structure": {"cell": {"a": 3.16, "b": 7.512, "c": 7.336}, "sites": [["Cr", "2a", 0, 0, 0], ["Cr", "4d", 0, 0.1769, 0.3301], ["Co", "2a", 0, 0, 0.6504], ["Co", "4e", 0.5, 0.2476, 0.0781], ["B", "2b", 0.5, 0, 0.2115], ["B", "2b", 0.5, 0, 0.4587], ["B", "4e", 0.5, 0.1177, 0.8223]], "relaxed_in": "r²SCAN", "starting_structure": "a calculated one, made by putting other elements into a structure from the Materials Project or the Crystallography Open Database and relaxing it with the learned potential PET-OMat"}, "values": {"magnetic_order": "ferrimagnetic", "kind_of_order_is_decided_in_this_method": false, "net_moment_μB_per_formula_unit": 2.72, "magnetisation_T": 0.36, "site_moments_μB": {"Cr1": -1.72, "Cr2": 1.71, "Co2": 0.55, "B1": -0.04, "B2": -0.07}, "spin_polarisation_at_fermi_level_percent": 5, "list_of_orders": [{"order": "the ground state's order (spins opposed in all of the Cr1–Cr2 pairs at 2.73 Å and none of the Cr1–Cr1 pairs at 3.16 Å)", "energy_meV_per_magnetic_atom": 0}, {"order": "spins opposed in none of the Co1–Cr1 pairs at 2.56 Å, all of the Co1–Cr2 pairs at 2.70 Å, all of the Cr1–Cr2 pairs at 2.73 Å and all of the Cr1–Cr1 pairs at 3.16 Å (1.1 μB on Co)", "energy_meV_per_magnetic_atom": 35}, {"order": "spins opposed in all of the Co1–Cr1 pairs at 2.56 Å, all of the Co1–Cr2 pairs at 2.70 Å, all of the Cr1–Cr2 pairs at 2.73 Å and all of the Cr1–Cr1 pairs at 3.16 Å (0.6 μB on Co)", "energy_meV_per_magnetic_atom": 44}]}, "ground_state": {"method": "r²SCAN", "program": "dft", "energy_above_hull_meV_per_atom": 60}, "notes_on_the_results": {"notes": ["By their coarse meshes of k-points, the list's energies can be several meV off.", "The magnetic order is undecided, since the lowest states are too close to rank with confidence. One of them has a net moment of 3.4 μB per formula unit, and the values are for another. Spins are parallel out to 2.48 Å, and opposed in all of the Co2–Cr1 pairs at 2.51 Å and in none of the Cr2–Cr2 pairs at 2.66 Å.", "This is the lowest state found from 30 collinear starts. The list's distances and energies, per magnetic atom, are from rougher runs with fewer k-points, on the structure relaxed from parallel spins. With the two compared states relaxed and with the full k-points, this state lies 17.5 meV per magnetic atom below parallel spins. The list leaves out further states, from +51 up. The atoms that count as magnetic here are all of the Cr and 2/3 of the Co."]}}